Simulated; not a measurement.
{"formula": "K5Pa3Se8", "space_group": "R-3m", "property": "relaxed structure and formation energy", "method": {"name": "r²SCAN+rVV10", "program": "dft", "known_error": "On compounds of Pa to Cm in our tests, with or without rVV10, it missed over 50 measured formation enthalpies by 0.07 to 0.08 eV per atom and 147 volumes by 2.2% on average. Its competing phases and elements may have used any of our builds. Put on one zero, their energies agreed within 0.13 meV per atom in nine of ten, but about one magnetic run in fifty ended in another state."}, "notes": ["A learned potential took the relaxation's first steps, and DFT finished it. No distortion of lower symmetry was looked for, except any that an order of spins or orbitals brings, so the crystal may be unstable against one.", "The values with spin–orbit coupling rest on a further run, with no atom moved and the spins started along c. All the others leave it out. With Pa to Cm we haven't tested the coupling's effect on the formation energy against measurement, and it can differ much between functionals and between programs.", "The hull is built from a list of measured and predicted phases of these elements, in the same method. Most of those were relaxed by a learned potential and then loosely by DFT, which in a few left the potential's cell as it was.", "In our tests the cohesive energies of Th to Cm missed by up to 1 eV per atom.", "A label such as K1 counts that element's sites, in the structure's order.", "The formation energy is relative to bcc K, tetragonal Pa and trigonal Se.", "Our list of phases has no other structure of this formula, so none was compared.", "Few compounds of Pa have been made, so a missing competing phase is likelier than usual.", "A partly filled 5f shell has several states in r²SCAN, and a calculation can end in one that is up to 0.1 eV per atom above the lowest, with another gap and another ranking of the magnetic orders.", "The moments on protactinium are the spins alone, without the orbital moment, which opposes the spin and is usually as large or larger. The real moments on protactinium, and their order, may be quite different, or they may vanish.", "Protactinium has no stable isotope, so this crystal is radioactive.", "Its gap is called direct or indirect in the zone of the magnetic cell, which is twice as large as the crystal's primitive cell and folds its bands. r²SCAN puts the filled 5f levels of protactinium too high and the empty ones too low, so the real gap may be much wider than r²SCAN's.", "r²SCAN+rVV10 can choose the wrong magnetic order, or give one to a crystal that really has none."], "caution": "Some of these results are doubtful; see the notes after them.", "values": {"formation_energy_eV_per_atom": -1.6, "energy_above_hull_meV_per_atom": 44, "cohesive_energy_eV_per_atom": 4.53, "band_gap_eV": 0.3, "gap_is_direct": false, "least_direct_gap_eV": 0.31, "density_g_per_cm3": 5.15, "volume_Å3_per_atom": 30.65, "magnetic_order": "antiferromagnetic", "kind_of_order_is_decided_in_this_method": true, "net_moment_μB_per_formula_unit": 0.0, "formation_energy_with_spin_orbit_eV_per_atom": -1.594, "band_gap_with_spin_orbit_eV": 0.24, "dimensions_of_bonding": 3, "is_polar": false, "nearest_neighbours_Å": {"Pa–Se": 2.9, "K–Se": 3.12}, "neighbours": {"K1": "6 Se at 3.12 Å [KSe₆ octahedron, angles 84 to 96°]", "K2": "6 Se at 3.18 Å [KSe₆ octahedron, angles 78 to 102°]", "K3": "6 Se (2 at 3.31 and 4 at 3.39 Å) [KSe₆ octahedron, angles 81 to 99°]", "Pa": "6 Se (4 at 2.90 and 2 at 2.97 Å) [PaSe₆ octahedron, angles 85 to 95°]", "Se1": "3 Pa at 2.97 Å and 3 K at 3.31 Å", "Se2": "2 Pa at 2.90 Å and 4 K (1 at 3.12, 1 at 3.18 and 2 at 3.39 Å)"}, "lowest_mixture_of_other_formulas": [{"formula": "K2PaSe3", "space_group": "C2/m", "share_of_atoms": 0.938, "formation_energy_eV_per_atom": -1.662, "structure_is_from": "Alexandria"}, {"formula": "PaSe", "space_group": "C2/m", "share_of_atoms": 0.062, "formation_energy_eV_per_atom": -1.358, "structure_is_by_analogy": true}], "energy_above_that_mixture_meV_per_atom": 44}, "structure": {"cell": {"a": 8.67, "c": 22.599}, "sites": [["K", "3a", 0, 0, 0], ["K", "3b", 0, 0, 0.5], ["K", "9d", 0.5, 0, 0.5], ["Pa", "9e", 0.5, 0, 0], ["Se", "6c", 0, 0, 0.2626], ["Se", "18h", 0.1545, 0.8455, 0.5961]], "relaxed_in": "r²SCAN+rVV10", "before_relaxation": {"source": "a calculated one from the Alexandria database", "space_group": "R-3m", "cell": {"a": 8.667, "c": 23.079}, "sites": [["K", "3a", 0, 0, 0], ["K", "3b", 0, 0, 0.5], ["K", "9d", 0.5, 0, 0.5], ["Pa", "9e", 0.5, 0, 0], ["Se", "6c", 0, 0, 0.2645], ["Se", "18h", 0.1532, 0.8468, 0.5971]]}}, "notes_on_the_results": {"notes": ["Through its 6 Se, Pa shares edges with 4 Pa. That count leaves out K.", "The relaxed crystal is itself among the listed phases, one from Alexandria.", "In its magnetic order, a distortion strains the crystal by up to 0.4% and shifts atoms by up to 0.05 Å, which is averaged out in the structure that is given. Before that averaging, 1/3 of Pa has 6 Se (2 at 2.90, 2 at 2.91 and 2 at 2.98 Å) and 2/3 has 6 Se at 2.87 to 2.97 Å.", "Spin–orbit coupling changes the gap by at most a third, and on average narrows the direct gaps by under a third of the least one, so the bands are taken not to be inverted by it. Its band edges weren't searched for again with spin–orbit coupling, so its gap with that may be too wide."]}, "run_times": {"relaxation_and_ground_state": ["The learned potential PET-MAD, first guess at the structure, which DFT may not use (16 atoms): 8 s on 4 vCPUs (AMD EPYC).", "r²SCAN+rVV10 single point, 2 runs (16 atoms): 23 s (4×4×4 k-mesh, light settings) and 28 s (25 k-points, spin-polarised) on 4 vCPUs (Intel Xeon).", "r²SCAN+rVV10 single point, 7 runs (spin-polarised): from 16 s (16 atoms, 4×4×4 k-mesh, light settings) to 2.9 min (32 atoms, 108 k-points) on 16 vCPUs (Intel Xeon), summing to 6.8 min.", "r²SCAN+rVV10 relaxation, 2 runs (spin-polarised): 34 s (16 atoms, 108 k-points, 5 steps) and 2.1 min (32 atoms, 24 k-points, 4 steps) on 16 vCPUs (Intel Xeon).", "r²SCAN+rVV10 single point with band energies, 3 runs (32 atoms, spin-polarised): from 90 s (18 k-points, bands at 12 k-points) to 19 min (108 k-points, bands at 76 k-points) on 16 vCPUs (Intel Xeon), summing to 26 min.", "r²SCAN+rVV10+SOC single point with band energies (32 atoms, 18 k-points, bands at 12 k-points): 3.8 min on 16 vCPUs (Intel Xeon).", "Together these used 11 vCPU-hours."]}}